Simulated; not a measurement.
{"formula": "Rb(HF)(H2PO4)", "space_group": "Pna2_1", "property": "refractive index and optical absorption", "method": {"name": "r²SCAN by independent particles, moved to HSE06's gap, without excitons, local fields, phonons or spin–orbit coupling", "program": "dft", "known_error": "In our tests on 54 crystals with direct gaps over 1.2 eV, it missed the refractive index measured below the gap by 3% on average, while Abbe numbers were about a quarter too high, and absorption near the edge was often only half the measured."}, "notes": ["The onsets share the error of HSE06's gap. In our tests on 19 crystals other than halides to which it gave over 6 eV, HSE06 missed the measured gap, mostly an edge of absorption, by 0.65 eV on average, and was usually too narrow.", "The remaining notes are on the crystal's structure and ground state.", "The gap in r²SCAN is typically 20 to 30% too narrow, by our tests."], "values": {"refractive_index_at_long_wavelengths": 1.47, "electronic_permittivity": 2.17, "refractive_index_at_589_nm": 1.48, "refractive_index_at_589_nm_by_polarisation": {"along a": 1.48, "along b": 1.49, "along c": 1.47}, "birefringence_at_long_wavelengths": 0.015, "birefringence_at_589_nm": 0.016, "abbe_number": 93, "onset_of_direct_absorption_at_1_per_μm_eV": 8.45, "onset_above_band_gap_eV": 0.84, "onset_of_direct_absorption_at_10_per_μm_eV": 9.48, "direct_absorption_at_589_nm_per_μm": 0, "efficiency_of_an_ideal_solar_cell_0.5_μm_thick_by_direct_absorption_percent": 0.0}, "structure": {"cell": {"a": 9.032, "b": 4.628, "c": 11.954}, "sites": [["Rb", "4a", 0.1544, 0.1307, 0], ["H", "4a", 0.1025, 0.8644, 0.2923], ["H", "4a", 0.1027, 0.2493, 0.595], ["H", "4a", 0.214, 0.6801, 0.7909], ["P", "4a", 0.0222, 0.4221, 0.2552], ["O", "4a", 0.0249, 0.4695, 0.6421], ["O", "4a", 0.0988, 0.6645, 0.3273], ["O", "4a", 0.1135, 0.673, 0.8292], ["O", "4a", 0.1287, 0.1684, 0.2474], ["F", "4a", 0.1579, 0.0996, 0.5492]], "relaxed_in": "r²SCAN", "starting_structure": "a measured one from the Crystallography Open Database"}, "ground_state": {"method": "r²SCAN", "program": "dft", "energy_above_hull_meV_per_atom": 0, "magnetic_order": "none"}, "notes_on_the_results": {"notes": ["Every transition is moved up by 1.16 eV, which makes the least direct gap 7.75 eV, as in HSE06. The band gap in HSE06 is 7.61 eV, and without phonons nothing is absorbed between the two.", "The transition across r²SCAN's least direct gap, at Γ, is forbidden or nearly so: its Kane energy 2|p|²/m is under 0.01 eV. The first transition at that point whose mean Kane energy is 1 eV or more lies 1.43 eV higher.", "Direct absorption that is under 1 per μm, but can still matter in a thick piece, begins at the least direct gap of 7.75 eV.", "Some polarisation reaches 1 per μm at 8.32 eV, and at 9.07 eV all of them do, a spread of 0.76 eV. By axis, it is first reached at 8.33 eV along a, 8.32 eV along b and 9.07 eV along c.", "Up to 15 eV, the mean ε₂, smoothed, has a peak of 2.4 at 11.8 eV."]}, "run_times": {"this_property": ["HSE06 single point with band energies (40 atoms, 12 k-points, bands at 4 k-points): 50 s on 16 vCPUs (AMD EPYC).", "r²SCAN single point with independent-particle optics, 2 runs (40 atoms, 36 k-points): 80 s (1 k-point for the optics, 84 empty bands) and 14 min (126 empty bands) on 4 vCPUs (AMD EPYC).", "Together these used 77 vCPU-minutes."]}}